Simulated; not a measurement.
{"film": "fluorosilicate glass (SiOF) with 7% F", "guest": "Ni", "method": "Plane-wave PAW DFT in our DFT code, at Γ, in fixed periodic cells with one added atom of the guest. Many starts were proposed by a learned potential, and r²SCAN found every structure here, with a cutoff of 330 eV, coarse grids and a held total spin. Energies are single points at those structures, with a free spin and the program's search for lower electronic states, in r²SCAN, r²SCAN+rVV10 and PBEsol at 570 eV, and in HSE06 and DD-PBE0 at 510 eV. (The cutoffs are smooth, and the program's warnings quote their upper ends, 10% higher.) Another method may prefer another site, spin or path than r²SCAN's. DD-PBE0 is PBE0 with 1/ε∞ of exact exchange, here 0.48. A full shell with a wide gap was tested for a magnetic state only in r²SCAN. There is no spin–orbit coupling, and no thermal or zero-point term. A cell's highest filled and lowest empty Kohn–Sham levels are given where they lie at the guest, shifted for its images, which can put them outside the gap.", "cells": "The film is modelled by 5 periodic cells, with no surface, which were chosen from 12 for a low energy and a wide gap. Each was built from chosen groups, with no dangling bond, by Wooten, Winer and Weaire's bond switching on our own rough springs, at a chosen 2.1 g/cm³, so its chemistry is assumed, and a deposited film has more defects. The learned potential PET-MAD-S 1.6 then relaxed each, with or without a brief anneal, and kept whichever of 50 or more local disturbances lowered it, and r²SCAN+rVV10 relaxed it to zero stress. This record uses 3 of them.", "check_against_measurements": "We found no measured energy of solution or charge level to check these against. Ten ions' bonds in silica, two silicate glasses and As₂Se₃ were a mean of 3.7% from those in X-ray absorption, and mostly too long, which missed our mark of 3%. The measured ions have compensating charges nearby, which these lack, and six are in a glass of another composition.", "known_errors": "Cells scatter by a median 0.14 eV, and in 10 trials another seed's first search moved the stablest energy by a mean of 0.15 eV (each about 6% of a typical one), and at worst by 0.65 eV. In cells four times as large, 9 energies at charge +1 moved by a mean of 0.02 eV (about 1%), 16 at +2 by 0.10 eV (2%), and 10 at higher charges by 0.25 eV (5%), and at worst by 0.53 eV. About a tenth of charged sites have a potential that is centred away from the guest, and can be further off. VASP's r²SCAN, at the same structures, differed from 21 energies of solution by a mean of 0.04 eV (1.5%). A search twice as hard found a site over 0.1 eV lower for 16 of 81 charges, and ended that much higher for 3. Real films have rarer and deeper sites, and other defects, than a few small cells do, and their density may differ.", "film_alone": {"atoms_in_a_cell": {"Si": 36, "F": 8, "O": 68}, "density_g_per_cm3": 2.2, "r²SCAN_permittivity_at_Γ_as_a_median_of_three_cells": {"static": 3.58, "optical": 2.07}, "gap_at_Γ_eV": {"r²SCAN": 6.57, "r²SCAN+rVV10": 6.45, "PBEsol": 5.86, "HSE06": 7.68, "DD-PBE0": 10.86}}, "definitions": "An energy of solution is that of moving one atom from its own crystal (ferromagnetic fcc Ni, relaxed in each semilocal method on a dense mesh), or from the vacuum, to the lowest site found in a cell. Any electrons go to or from the middle of that method's gap. A real contact sets another Fermi level, and each eV higher adds the charge × 1 eV, so a negative energy needn't mean that the metal dissolves. A charge is the whole cell's, and needn't be the guest's oxidation state. Its images are corrected by Kumagai and Oba's scheme. Charges from −1 to +3 were tried. A learned potential relaxed over 100 starts in a cell, in its voids and its bonds, and at each charge r²SCAN relaxed the lowest few and some others. The guest replaces no atom, so a slow reaction with the film could end lower. A charge has values only if r²SCAN leaves no loose electron, hole or spin in the film in at least half of the cells, though the film's own bonds may take up or give a pair of electrons. A level under 0 or over the gap lies in a band. Two of the film's atoms count as bonded up to 0.33 Å over their covalent radii's sum, unless both are Si, Ge, B or P and they share two or more N, O or C neighbours. A bond is listed as broken or made only if their distance also changes by over 0.5 Å, and a metal's contacts with metals, Si or Ge aren't listed.", "stablest_charge_at_mid-gap": {"r²SCAN": "+1", "r²SCAN+rVV10": "+1", "PBEsol": "+1", "HSE06": "+1", "DD-PBE0": "+1"}, "its_mean_energy_of_solution_eV": {"from_its_crystal": {"r²SCAN": 2.57, "r²SCAN+rVV10": 2.5, "PBEsol": 3.13}, "from_the_free_atom": {"r²SCAN": -2.02, "r²SCAN+rVV10": -2.35, "PBEsol": -2.33, "HSE06": -1.94, "DD-PBE0": -1.99}}, "references'_moments_μB": {"the_free_atom": 2.0, "an_atom_of_its_crystal": {"r²SCAN": 0.7, "r²SCAN+rVV10": 0.7, "PBEsol": 0.6}}, "mean_charge_levels_over_the_valence_edge_eV": {"r²SCAN": {"+2/+1": 1.5, "+1/0": 4.17, "0/−1": 4.61}, "r²SCAN+rVV10": {"+2/+1": 1.5, "+1/0": 4.16, "0/−1": 4.6}, "PBEsol": {"+2/+1": 0.69, "+1/0": 3.27, "0/−1": 4.6}, "HSE06": {"+2/+1": 2.32, "+1/−1": 5.35}, "DD-PBE0": {"+2/+1": 4.72, "+1/−1": 7.53}}, "methods_agree_on": {"the_stablest_charge": true, "the_sign_from_its_crystal": true, "the_sign_from_the_free_atom": true}, "by_charge": {"−1": {"mean_from_its_crystal_eV": {"r²SCAN": 4.77, "r²SCAN+rVV10": 4.82, "PBEsol": 5.13}, "mean_from_the_free_atom_eV": {"r²SCAN": 0.18, "r²SCAN+rVV10": -0.03, "PBEsol": -0.33, "HSE06": 1.08, "DD-PBE0": 2.2}, "r²SCAN_lowest_sites": {"cell 1": {"from_its_crystal_eV": 4.94, "charge_correction_in_that_eV": 0.41, "film's_bonds_changed": {"broken": {"Si–F": 1}, "made": {"Si–F": 1}}, "neighbours_Å": "F 1.94, O 2.11, Si 2.16", "guest's_Bader_charge_e": 0.23, "cell's_moment_μB": 1.0, "guest's_Hirshfeld_moment_μB": 0.97, "highest_filled_level": {"over_the_film's_valence_edge_eV": 5.13, "share_on_the_guest": 0.93}, "lowest_empty_level": {"over_the_film's_valence_edge_eV": 6.63, "share_on_the_guest": 0.86}, "atoms_within_3.6_Å_of_the_guest_xyz": "F 1.51 1.11 -0.50; O 1.25 -1.03 -1.35; Si -1.73 -0.62 1.14; Si 2.61 0.02 -1.42; O -2.05 0.76 2.03; Si 0.27 -2.00 -2.20; O -0.44 -3.04 -1.19; O -0.86 -1.16 -2.98; F 0.28 2.43 -2.28; O -1.66 -1.78 2.32; O -3.21 -1.05 0.48"}, "cell 2": {"from_its_crystal_eV": 4.92, "charge_correction_in_that_eV": 0.35, "film's_bonds_changed": {"broken": {"Si–F": 1}, "made": {"Si–F": 1}}, "neighbours_Å": "F 2.07, F 2.10, Si 2.17", "guest's_Bader_charge_e": 0.26, "cell's_moment_μB": 1.0, "guest's_Hirshfeld_moment_μB": 0.96, "highest_filled_level": {"over_the_film's_valence_edge_eV": 5.1, "share_on_the_guest": 0.9}, "lowest_empty_level": {"over_the_film's_valence_edge_eV": 6.69, "share_on_the_guest": 0.86}, "atoms_within_3.6_Å_of_the_guest_xyz": "F -1.37 -0.68 1.40; F -0.43 1.35 1.55; Si 2.05 0.33 -0.66; O -0.36 -1.73 -2.31; Si -0.83 0.30 2.78; O -2.59 -0.71 -1.44; O 2.67 1.75 -0.02; O 3.11 -0.87 -0.08; O 0.13 -0.95 3.24; Si 0.13 -3.04 -1.51; O 1.59 -2.87 -0.91; O 2.53 0.38 -2.27; O -0.90 -3.34 -0.31; Si -1.83 -1.24 -2.77"}, "cell 3": {"from_its_crystal_eV": 4.46, "charge_correction_in_that_eV": 0.39, "film's_bonds_changed": {"broken": {"Si–F": 1}, "made": {"Si–F": 1}}, "neighbours_Å": "O 2.00, F 2.14, Si 2.18", "guest's_Bader_charge_e": 0.26, "cell's_moment_μB": 1.0, "guest's_Hirshfeld_moment_μB": 0.98, "highest_filled_level": {"over_the_film's_valence_edge_eV": 4.98, "share_on_the_guest": 0.92}, "lowest_empty_level": {"over_the_film's_valence_edge_eV": 6.48, "share_on_the_guest": 0.87}, "atoms_within_3.6_Å_of_the_guest_xyz": "O 0.84 1.08 1.46; F 2.06 0.46 -0.36; Si -1.20 -0.92 -1.57; O -1.50 0.60 2.37; Si 2.48 1.41 0.98; Si -0.18 1.53 2.63; O -2.15 0.14 -2.44; O -0.41 -1.74 -2.77; O -2.33 -2.10 -1.20"}}}, "0": {"mean_from_its_crystal_eV": {"r²SCAN": 3.45, "r²SCAN+rVV10": 3.44, "PBEsol": 3.46}, "mean_from_the_free_atom_eV": {"r²SCAN": -1.14, "r²SCAN+rVV10": -1.41, "PBEsol": -2.0, "HSE06": -0.33, "DD-PBE0": 0.69}, "r²SCAN_lowest_sites": {"cell 1": {"from_its_crystal_eV": 3.55, "film's_bonds_changed": "none", "neighbours_Å": "O 1.86, O 1.86", "guest's_Bader_charge_e": 0.13, "cell's_moment_μB": 0, "highest_filled_level": {"over_the_film's_valence_edge_eV": 4.96, "share_on_the_guest": 0.96}, "atoms_within_3.6_Å_of_the_guest_xyz": "O -1.24 0.21 -1.37; O 1.21 -0.35 1.37; Si -2.11 -1.19 -1.17; Si 1.64 -1.96 1.32; O -1.26 -2.54 -1.14; Si 2.02 0.87 2.18; Si -1.21 1.39 -2.52; O 0.57 -3.00 0.74; F -3.09 -1.04 0.05; O 2.00 2.24 1.36; O -0.45 2.69 -2.00"}, "cell 2": {"from_its_crystal_eV": 3.5, "film's_bonds_changed": "none", "neighbours_Å": "O 1.81, F 1.92, Si 2.15, O 2.38", "guest's_Bader_charge_e": 0.18, "cell's_moment_μB": 0, "highest_filled_level": {"over_the_film's_valence_edge_eV": 3.51, "share_on_the_guest": 0.93}, "lowest_empty_level": {"over_the_film's_valence_edge_eV": 6.01, "share_on_the_guest": 0.44}, "atoms_within_3.6_Å_of_the_guest_xyz": "O -0.30 -0.29 -1.76; F 0.39 -0.15 1.87; Si -0.84 -1.81 -0.80; O 1.45 1.83 0.46; F 0.38 -2.75 -1.24; O -1.42 -2.65 0.55; O 3.07 -0.29 0.20; Si -0.57 0.78 -2.94; Si 2.89 1.27 -0.13; Si -0.68 -0.26 3.09; O -1.99 -0.98 2.53; O -1.38 2.07 -2.40; O -2.05 -2.15 -1.87"}, "cell 3": {"from_its_crystal_eV": 3.3, "film's_bonds_changed": "none", "neighbours_Å": "O 1.81, O 1.91, Si 2.19", "guest's_Bader_charge_e": 0.15, "cell's_moment_μB": 0, "highest_filled_level": {"over_the_film's_valence_edge_eV": 3.52, "share_on_the_guest": 0.92}, "lowest_empty_level": {"over_the_film's_valence_edge_eV": 6.17, "share_on_the_guest": 0.39}, "atoms_within_3.6_Å_of_the_guest_xyz": "O -0.20 -0.94 1.53; O 0.38 1.13 -1.49; Si 1.57 -0.55 1.43; Si 0.19 2.66 -0.88; O -2.38 1.11 1.04; Si 1.35 0.42 -2.65; O 2.96 -0.01 0.68; O 1.10 2.82 0.46; O 1.60 0.33 2.80; O -1.37 2.88 -0.62; O 0.54 -0.88 -3.09; Si -1.17 -1.81 2.48; O 2.78 0.14 -1.97; O 2.05 -2.09 1.78"}}}, "+1": {"mean_from_its_crystal_eV": {"r²SCAN": 2.57, "r²SCAN+rVV10": 2.5, "PBEsol": 3.13}, "mean_from_the_free_atom_eV": {"r²SCAN": -2.02, "r²SCAN+rVV10": -2.35, "PBEsol": -2.33, "HSE06": -1.94, "DD-PBE0": -1.99}, "r²SCAN_lowest_sites": {"cell 1": {"from_its_crystal_eV": 2.5, "charge_correction_in_that_eV": 0.44, "film's_bonds_changed": "none", "neighbours_Å": "O 2.02, O 2.04, O 2.12, O 2.14", "guest's_Bader_charge_e": 0.76, "cell's_moment_μB": 1.0, "guest's_Hirshfeld_moment_μB": 0.93, "highest_filled_level": {"over_the_film's_valence_edge_eV": 2.73, "share_on_the_guest": 0.91}, "lowest_empty_level": {"over_the_film's_valence_edge_eV": 5.0, "share_on_the_guest": 0.86}, "atoms_within_3.6_Å_of_the_guest_xyz": "O 0.06 1.10 -1.69; O 0.47 1.51 1.27; O 0.15 -1.45 1.53; O -0.82 -1.83 -0.77; Si -1.08 -2.26 0.79; O 2.80 0.68 0.33; O 1.16 -1.19 -2.38; Si 2.06 1.22 1.67; Si -0.85 1.88 2.21; O -1.79 0.58 2.37; Si 1.04 0.36 -2.84; Si 0.23 -2.42 -1.90; Si -1.00 2.37 -1.89; O -2.25 2.16 -0.89; O -2.48 -1.72 1.32; Si 1.08 -1.30 2.88; O 1.98 0.02 2.75"}, "cell 2": {"from_its_crystal_eV": 2.6, "charge_correction_in_that_eV": 0.45, "film's_bonds_changed": "none", "neighbours_Å": "O 2.04, F 2.07, O 2.08, O 2.13", "guest's_Bader_charge_e": 0.78, "cell's_moment_μB": 1.0, "guest's_Hirshfeld_moment_μB": 0.94, "highest_filled_level": {"over_the_film's_valence_edge_eV": 2.79, "share_on_the_guest": 0.92}, "lowest_empty_level": {"over_the_film's_valence_edge_eV": 4.98, "share_on_the_guest": 0.87}, "atoms_within_3.6_Å_of_the_guest_xyz": "O 1.87 -0.83 0.06; F -1.51 1.42 0.03; O -0.86 -1.63 0.96; O 1.21 1.14 -1.33; Si 2.16 -0.20 -1.44; O -1.63 0.45 2.38; Si -1.27 -1.13 2.50; O 0.13 -2.87 -1.12; Si -2.46 1.36 1.33; Si 2.76 -0.58 1.43; O 2.28 0.84 2.05; Si -0.49 -3.13 0.32; O 1.66 -1.25 -2.52; O -3.13 -0.71 -1.27; Si 1.22 2.74 -1.78; F -1.41 -1.14 -3.07"}, "cell 3": {"from_its_crystal_eV": 2.6, "charge_correction_in_that_eV": 0.44, "film's_bonds_changed": "none", "neighbours_Å": "O 1.92, O 1.98, O 2.07", "guest's_Bader_charge_e": 0.75, "cell's_moment_μB": 1.0, "guest's_Hirshfeld_moment_μB": 0.95, "highest_filled_level": {"over_the_film's_valence_edge_eV": 2.21, "share_on_the_guest": 0.9}, "lowest_empty_level": {"over_the_film's_valence_edge_eV": 4.02, "share_on_the_guest": 0.86}, "atoms_within_3.6_Å_of_the_guest_xyz": "O -0.66 1.50 0.99; O -0.35 -1.41 -1.34; O 1.89 -0.82 0.23; O 0.20 -2.67 0.91; Si -0.47 2.80 -0.06; Si -0.46 -2.87 -0.55; Si 1.68 -2.09 1.26; O 1.04 2.84 -0.58; O -1.84 0.45 -2.45; Si -1.02 1.31 2.62; Si -1.19 -0.97 -2.73; O 2.55 0.97 -1.57; Si 3.04 -0.39 -0.90; O -1.49 2.72 -1.30; O -2.14 0.14 2.77; O 0.34 0.93 3.36; F 1.66 -1.57 2.74"}}}, "+2": {"mean_from_its_crystal_eV": {"r²SCAN": 4.35, "r²SCAN+rVV10": 4.22, "PBEsol": 5.37}, "mean_from_the_free_atom_eV": {"r²SCAN": -0.24, "r²SCAN+rVV10": -0.63, "PBEsol": -0.09, "HSE06": -0.41, "DD-PBE0": -1.28}, "r²SCAN_lowest_sites": {"cell 1": {"from_its_crystal_eV": 4.22, "charge_correction_in_that_eV": 1.71, "film's_bonds_changed": "none", "neighbours_Å": "O 1.97, O 2.00, O 2.01, O 2.16", "guest's_Bader_charge_e": 1.41, "cell's_moment_μB": 2.0, "guest's_Hirshfeld_moment_μB": 1.75, "lowest_empty_level": {"over_the_film's_valence_edge_eV": 0.06, "share_on_the_guest": 0.88}, "atoms_within_3.6_Å_of_the_guest_xyz": "O -1.11 1.61 -0.23; O 1.24 -1.57 -0.09; O -0.81 -1.36 1.24; O -1.18 -0.30 -1.78; F 1.31 0.58 2.03; Si 0.18 -2.61 0.73; Si -1.78 1.26 -1.73; Si -1.74 2.76 0.86; Si -1.78 -1.24 2.59; Si 2.93 -1.72 -0.33"}, "cell 2": {"from_its_crystal_eV": 4.45, "charge_correction_in_that_eV": 1.83, "film's_bonds_changed": "none", "neighbours_Å": "O 2.01, F 2.02, O 2.05, O 2.06, O 2.08", "guest's_Bader_charge_e": 1.4, "cell's_moment_μB": 2.0, "guest's_Hirshfeld_moment_μB": 1.74, "lowest_empty_level": {"over_the_film's_valence_edge_eV": 0.17, "share_on_the_guest": 0.9}, "atoms_within_3.6_Å_of_the_guest_xyz": "O -1.28 0.85 1.29; F -1.50 -1.04 -0.87; O 0.53 -1.73 0.97; O 0.15 1.04 -1.77; O 1.40 -0.96 -1.20; Si 1.42 -2.35 -0.31; Si 1.01 -0.14 -2.58; O -2.01 2.05 -0.99; Si -2.53 1.72 0.49; Si -0.62 -2.35 2.03; Si -0.99 2.19 -2.22; Si -1.47 0.35 2.91; O -0.90 -1.13 3.04; Si -2.43 -2.35 -0.39; O -1.92 -2.62 1.11"}, "cell 3": {"from_its_crystal_eV": 4.38, "charge_correction_in_that_eV": 1.76, "film's_bonds_changed": "none", "neighbours_Å": "O 1.99, O 2.02, O 2.06, O 2.19, O 2.23", "guest's_Bader_charge_e": 1.37, "cell's_moment_μB": 2.0, "guest's_Hirshfeld_moment_μB": 1.72, "lowest_empty_level": {"over_the_film's_valence_edge_eV": 0.2, "share_on_the_guest": 0.87}, "atoms_within_3.6_Å_of_the_guest_xyz": "O -1.93 0.44 0.17; O 2.00 -0.22 0.06; O 0.74 1.91 0.23; O 0.24 -0.05 -2.18; O -0.71 -0.42 2.07; Si 2.30 1.36 0.47; Si -2.31 -0.30 1.62; Si -2.45 1.59 -0.92; Si 2.53 -1.76 -0.35; Si -1.29 -0.30 -2.85; O -1.66 -1.69 -2.14; O 1.58 -2.76 0.43; O -0.91 -3.05 0.75; O -1.43 2.83 -0.81; Si -0.12 3.35 -0.01; Si 1.64 -0.65 -2.88; O -2.25 0.89 -2.35; O 2.22 -1.81 -1.93"}}}}, "charges_with_no_value": {"+3": "In r²SCAN a hole lies in the film, or in a new bond between its anions, in most or all of the cells."}, "doubts": ["Some of these results are doubtful; see the notes after them."], "notes_on_the_results": {"doubts": ["At charge 0 in cell 2, the state in DD-PBE0 has opposite spins on different atoms, but the structure was found without spin.", "At charge 0 in cell 3, the state in DD-PBE0 has opposite spins on different atoms, but the structure was found without spin."]}, "run_times": ["the guest's starting places, by geometry alone, 3 runs: 10 s each on 4 vCPUs (AMD EPYC).", "relaxations with a learned potential, and not DFT, 30 runs (113 atoms): 3 to 29 s each on one shared H100.", "relaxations at each charge, in r²SCAN at the searches' cutoff, in our DFT code, 3 runs (113 atoms): 214 to 251 s each on one H100.", "single points in r²SCAN, then r²SCAN+rVV10, then PBEsol, with the search for lower states, in our DFT code, 15 runs (112 to 113 atoms): 63 to 530 s each on 8 vCPUs (AMD EPYC, AMD EPYC 9755, Intel Xeon).", "single points in HSE06, then DD-PBE0, with the search for lower states, in our DFT code, 3 runs (112 atoms): 13 to 17 s each on one H200.", "relaxations at each charge, in r²SCAN at the searches' cutoff, in our DFT code, 2 runs (113 atoms): 1,033 to 1,391 s each on 4 vCPUs (AMD EPYC 9755).", "single points in HSE06, then DD-PBE0, with the search for lower states, in our DFT code, 9 runs (113 atoms): 29 to 57 s each on one H100.", "relaxations of the film with the guest taken out, in r²SCAN at the searches' cutoff, in our DFT code, 3 runs (112 atoms): 303 to 1,001 s each on 4 vCPUs (AMD EPYC 9755, Intel Xeon).", "single points in r²SCAN, with the search for lower states, in our DFT code, 3 runs (112 atoms): 45 to 63 s each on 8 vCPUs (AMD EPYC 9755).", "single points in HSE06, then DD-PBE0, with the search for lower states, in our DFT code, 3 runs (113 atoms): 1,095 to 2,061 s each on 16 vCPUs (AMD EPYC 9755).", "the free atom in r²SCAN, in our DFT code (1 atoms): 366 s on 8 vCPUs (AMD EPYC).", "the free atom in r²SCAN+rVV10, in our DFT code (1 atoms): 402 s on 8 vCPUs (AMD EPYC).", "the free atom in PBEsol, in our DFT code (1 atoms): 344 s on 8 vCPUs (AMD EPYC).", "the free atom in HSE06, in our DFT code (1 atoms): 171 s on 8 vCPUs (AMD EPYC).", "the free atom in DD-PBE0, in our DFT code (1 atoms): 184 s on 8 vCPUs (AMD EPYC).", "the guest's own crystal, relaxed in r²SCAN, in our DFT code (1 atoms): 9 s on 8 vCPUs (AMD EPYC).", "the guest's own crystal, relaxed in r²SCAN+rVV10, in our DFT code (1 atoms): 8 s on 8 vCPUs (AMD EPYC).", "the guest's own crystal, relaxed in PBEsol, in our DFT code (1 atoms): 8 s on 8 vCPUs (AMD EPYC)."]}